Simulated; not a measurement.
{"formula": "Na3Cd2SbO6", "space_group": "C2/m", "property": "band gap under pressure", "method": {"name": "r²SCAN, from cells of slightly less and more volume with the shape and atoms relaxed, at 0 K", "program": "dft", "known_error": "In our tests of r²SCAN on nine mostly stiff crystals without moments, the gap's dE/d ln V was on average 1.0 eV from the measured one and its dE/dP 7 meV per GPa, though a soft crystal's error per GPa can be many times that."}, "notes": ["The slopes leave out spin–orbit coupling, which can change them.", "The remaining notes are on the crystal's structure and ground state.", "The gap of an oxide of Zn, Cd, In or tetravalent Sn in r²SCAN is often half the real one."], "structure": {"cell": {"a": 5.693, "b": 9.811, "c": 5.739, "beta": 109.93}, "sites": [["Na", "2a", 0, 0, 0], ["Na", "4g", 0, 0.3312, 0], ["Cd", "4h", 0, 0.1667, 0.5], ["Sb", "2d", 0, 0.5, 0.5], ["O", "4i", 0.2793, 0, 0.7095], ["O", "8j", 0.2183, 0.3532, 0.7171]], "relaxed_in": "r²SCAN", "starting_structure": "a calculated one, made by putting other elements into a structure from the Materials Project or the Crystallography Open Database and relaxing it with the learned potential PET-OMat"}, "values": {"gap_slope_with_pressure_meV_per_GPa": 41.0, "gap_slope_with_log_volume_eV": -3.69, "least_direct_gap_slope_with_log_volume_eV": -4.14, "hydrostatic_bulk_modulus_GPa": 90.0}, "ground_state": {"method": "r²SCAN", "program": "dft", "energy_above_hull_meV_per_atom": 0, "band_gap_eV": 2.18, "band_gap_with_spin_orbit_eV": 2.18, "magnetic_order": "none"}, "notes_on_the_results": {"notes": ["With 2% less and more volume (steps of 0.02 in ln V), and the shape and atoms relaxed, the pressure changes by +1.88 and −1.72 GPa, which is a bulk modulus of 90.0 GPa. Each 1% of volume changes a by 0.24%, b by 0.26% and c by 0.47%, and the angles too.", "The r²SCAN gap changes by +74 meV when squeezed and by −74 meV when stretched, so dE/d ln V is −3.69 eV and dE/dP is 41.0 meV per GPa.", "The least direct gap changes by +83 meV when squeezed and by −82 meV when stretched, so its dE/d ln V is −4.14 eV and its dE/dP is 46.1 meV per GPa."]}, "run_times": {"this_property": ["r²SCAN relaxation in a fixed cell, 7 runs (12 atoms, 256 k-points): from 7 s (1 step) to 1.9 min (4 steps) on 16 vCPUs, summing to 3.4 min.", "r²SCAN single point with band energies, 3 runs (12 atoms, bands at 77 k-points): from 14 s (4×4×4 k-mesh) to 35 s (63 k-points) on 4 vCPUs (Intel Xeon), summing to 82 s.", "Together these used 60 vCPU-minutes."]}}